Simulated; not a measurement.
{"formula": "LaPtAl", "space_group": "Pbcm", "property": "orbital make-up of the electronic states", "method": {"name": "r²SCAN, with Löwdin's projections of the states", "program": "our DFT code", "known_error": "In our tests on 61 crystals, our DFT code and VASP agreed within 0.05 eV on a centre and 1 point on a share nine times in ten, but another choice of orbitals often changes a share by 10 to 60% of itself, and typically moves a centre by 0.1 eV, or by 0.3 for an early metal's d and 0.7 for a metal's p."}, "notes": ["Our DFT code projects the states on free atoms' orbitals, made orthogonal by Löwdin's method, and our own script averages over energy, so counts and shares are approximate.", "A shell's centre is the mean energy of the middle 80% of its filled states, over all its element's atoms, and its marks are the means around their 10% and 90% points. Its count includes its share of the bonds, so a formally empty shell has one too.", "Energies are from the Fermi level, and states are counted down to −12 eV, or −17 for La 5d and Al 3p. A shell may have gaps between its marks, so its centre is a mean and needn't be a level. Weight in a distant band can pull a mark far out, and the centre too.", "Densities of states are of both spins, and are converged to about 5%, except beside narrow peaks and in dips. Those at the Fermi level are averaged over about 0.1 eV, so beside a steep edge they take in its tail.", "The rest of the states lies in shells that aren't named, such as most elements' outer s, or in no orbital, as between the atoms. Most metals' empty p shells aren't projected on, so their neighbours' counts and shares take in part of that weight.", "The d shell of La is wide enough to take in part of the neighbours' states, so its weight in the filled states and at the Fermi level can be too high.", "The f shell of La is empty in the free atom, so its count is mixed in from other states, and its weight in the filled states and at the Fermi level depends much on the projection.", "These states are calculated without spin–orbit coupling, which would split Pt 5d."], "caution": "The crystal's structure or ground state is in some doubt; see the notes after the results.", "structure": {"cell": {"a": 6.045, "b": 7.791, "c": 5.648}, "sites": [["La", "4d", 0.1414, 0.0931, 0.25], ["Pt", "4d", 0.3523, 0.4685, 0.25], ["Al", "4c", 0.5922, 0.25, 0]], "relaxed_in": "r²SCAN", "starting_structure": "a calculated one from the Alexandria database"}, "values": {"filled_shells": {"La 5d": {"electrons_per_atom": 2.2, "centre_eV": -2.39, "lower_mark_eV": -5.7, "upper_mark_eV": -0.3}, "La 4f": {"electrons_per_atom": 0.2, "centre_eV": -2.14, "lower_mark_eV": -4.6, "upper_mark_eV": -0.2}, "Pt 5d": {"electrons_per_atom": 8.9, "centre_eV": -3.84, "lower_mark_eV": -5.1, "upper_mark_eV": -2.7}, "Al 3p": {"electrons_per_atom": 2.1, "centre_eV": -3.23, "lower_mark_eV": -6.6, "upper_mark_eV": -0.6}}, "states_at_the_fermi_level_per_eV_per_atom": 0.62, "mean_states_per_eV_per_atom_in_ranges_from_the_fermi_level": {"−1.5 to 0 eV": 0.47, "−0.3 to 0 eV": 0.59, "0 to 0.3 eV": 0.57, "0 to 1.5 eV": 0.75}, "shares_at_the_fermi_level_percent": {"La 5d": 49, "Al 3p": 19, "Pt 5d": 11, "La 4f": 6, "the rest": 16}, "states_at_the_fermi_level_per_eV_per_atom_of_its_element": {"La 5d": 0.91, "La 4f": 0.1, "Pt 5d": 0.2, "Al 3p": 0.35}}, "ground_state": {"method": "r²SCAN", "program": "our DFT code", "energy_above_hull_meV_per_atom": 54, "magnetic_order": "none"}, "notes_on_the_results": {"notes": ["Within 1.5 eV of the Fermi level the density of states, per eV and atom and averaged over about 0.1 eV, is highest (1.02) at +0.65 eV. Within 1.5 eV of the Fermi level it is lowest (0.22) at −1.35 eV.", "The remaining notes are on the crystal's structure and ground state.", "The crystal lies 54 meV per atom above another structure of this formula, one from the Materials Project in space group Pnma."]}, "run_times": {"this_property": ["Our DFT code, r²SCAN single point with density of states (12 atoms, 210 k-points, 1,188-point k-mesh for the density of states): 48 s on 16 vCPUs (Intel Xeon)."]}}